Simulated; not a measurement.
{"formula": "Tl2PbPaCl8", "space_group": "Pmmm", "property": "relaxed structure and formation energy", "method": {"name": "r²SCAN+rVV10", "program": "dft", "known_error": "On compounds of Pa to Cm in our tests, with or without rVV10, it missed over 50 measured formation enthalpies by 0.07 to 0.08 eV per atom and 147 volumes by 2.2% on average. Its competing phases and elements may have used any of our builds. Put on one zero, their energies agreed within 0.13 meV per atom in nine of ten, but about one magnetic run in fifty ended in another state."}, "notes": ["The values with spin–orbit coupling rest on a further run, with no atom moved and the spins started along c. All the others leave it out. With Pa to Cm we haven't tested the coupling's effect on the formation energy against measurement, and it can differ much between functionals and between programs.", "The hull is built from a list of measured and predicted phases of these elements, in the same method. Most of those were relaxed by a learned potential and then loosely by DFT, which in a few left the potential's cell as it was.", "In our tests the cohesive energies of Th to Cm missed by up to 1 eV per atom.", "Without spin–orbit coupling, which lowers free atoms of Tl, Pb, Bi and Po, the cohesive energy is too high.", "A label such as Cl1 counts that element's sites, in the structure's order.", "Our list of phases has no other structure of this formula, so none was compared.", "Few compounds of Pa have been made, so a missing competing phase is likelier than usual.", "A partly filled 5f shell has several states in r²SCAN, and a calculation can end in one that is up to 0.1 eV per atom above the lowest, with another gap and another ranking of the magnetic orders.", "The moments on protactinium are the spins alone, without the orbital moment, which opposes the spin and is usually as large or larger. The real moments on protactinium, and their order, may be quite different, or they may vanish.", "Protactinium has no stable isotope, so this crystal is radioactive.", "Its gap is called direct or indirect in the zone of the magnetic cell, which is twice as large as the crystal's primitive cell and folds its bands. r²SCAN puts the filled 5f levels of protactinium too high and the empty ones too low, so the real gap may be much wider than r²SCAN's, as it was by 1.5 to 2 eV in our tests of three dioxides.", "With spin–orbit coupling a gap in r²SCAN+rVV10 is usually too narrow, so it needn't be nearer the real one than the gap without.", "r²SCAN+rVV10 can choose the wrong magnetic order, or give one to a crystal that really has none."], "structure": {"cell": {"a": 4.849, "b": 7.487, "c": 9.674}, "sites": [["Tl", "2q", 0, 0, 0.2436], ["Pb", "1f", 0.5, 0.5, 0], ["Pa", "1h", 0.5, 0.5, 0.5], ["Cl", "2m", 0, 0.2681, 0], ["Cl", "2n", 0, 0.2944, 0.5], ["Cl", "4v", 0.5, 0.2816, 0.2738]], "relaxed_in": "r²SCAN+rVV10", "before_relaxation": {"source": "a calculated one from the Alexandria database", "space_group": "P2/m", "cell": {"a": 7.019, "b": 8.8, "c": 7.246, "beta": 92.59}, "sites": [["Tl", "2i", 0, 0.2431, 0], ["Pb", "1g", 0.5, 0, 0.5], ["Pa", "1h", 0.5, 0.5, 0.5], ["Cl", "2m", 0.2478, 0, 0.1837], ["Cl", "2n", 0.2931, 0.5, 0.1912], ["Cl", "4o", 0.2864, 0.2739, 0.6314]]}}, "values": {"formation_energy_eV_per_atom": -1.688, "energy_above_hull_meV_per_atom": 62, "cohesive_energy_eV_per_atom": 3.78, "band_gap_eV": 0.9, "gap_is_direct": true, "least_direct_gap_eV": 0.9, "density_g_per_cm3": 5.35, "volume_Å3_per_atom": 29.27, "magnetic_order": "antiferromagnetic", "kind_of_order_is_decided_in_this_method": true, "net_moment_μB_per_formula_unit": 0.0, "formation_energy_with_spin_orbit_eV_per_atom": -1.627, "band_gap_with_spin_orbit_eV": 0.76, "dimensions_of_bonding": 3, "is_polar": false, "nearest_neighbours_Å": {"Pa–Cl": 2.73, "Pb–Cl": 2.98, "Tl–Cl": 3.1}, "neighbours": {"Tl": "8 Cl (2 at 3.10, 4 at 3.23 and 2 at 3.32 Å) [distorted TlCl₈ cube]", "Pb": "8 Cl (4 at 2.98 and 4 at 3.11 Å) [PbCl₈ cube]", "Pa": "8 Cl (4 at 2.73 and 4 at 2.87 Å) [PaCl₈ cube]", "Cl1": "2 Pb at 2.98 Å and 2 Tl at 3.10 Å", "Cl2": "2 Pa at 2.87 Å (115° apart) and 2 Tl at 3.32 Å", "Cl3": "1 Pa at 2.73 Å, 1 Pb at 3.11 Å and 2 Tl at 3.23 Å"}, "lowest_mixture_of_other_formulas": [{"formula": "Tl2PaCl6", "space_group": "P2_1/c", "share_of_atoms": 0.75, "formation_energy_eV_per_atom": -1.845, "structure_is_from": "Alexandria"}, {"formula": "PbCl2", "space_group": "Pnma", "share_of_atoms": 0.25, "formation_energy_eV_per_atom": -1.464, "structure_is_from": "the Materials Project"}], "energy_above_that_mixture_meV_per_atom": 62}, "notes_on_the_results": {"notes": ["DFT reaches this structure both by itself and after a learned potential has taken the relaxation's first steps. No distortion of lower symmetry was looked for, except any that an order of spins or orbitals brings, so the crystal may be unstable against one.", "The crystal's relaxation began in space group P2/m with 12 atoms in the primitive cell, and ended within 0.03 Å of the higher symmetry of space group Pmmm.", "Through its 8 Cl, Tl shares edges with 4 Tl, 4 Pb and 4 Pa. Through its 8 Cl, Pb shares edges with 8 Tl, 2 Pb and 2 Pa. Through its 8 Cl, Pa shares edges with 8 Tl, 2 Pb and 2 Pa.", "The formation energy is relative to hcp Tl, fcc Pb, tetragonal Pa and Cl₂ molecules.", "Spin–orbit coupling changes the gap by at most a third, and on average narrows the direct gaps by under a third of the least one, so the bands are taken not to be inverted by it."]}, "run_times": {"relaxation_and_ground_state": ["The learned potential PET-MAD, first guess at the structure, which DFT may not use (12 atoms): 20 s on 4 vCPUs (AMD EPYC).", "r²SCAN+rVV10 single point, 3 runs (12 atoms): from 12 s (48 k-points, light settings) to 27 s (24 k-points, spin-polarised) on 4 vCPUs (Intel Xeon), summing to 59 s.", "r²SCAN+rVV10 single point, 21 runs (spin-polarised): from 7 s (12 atoms, 48 k-points, light settings) to 31 s (24 atoms, 36 k-points, light settings) on 16 vCPUs, summing to 4.8 min.", "r²SCAN+rVV10 relaxation, 8 runs (spin-polarised): from 11 s (12 atoms, 36 k-points, 2 steps) to 45 s (12 atoms, 24 k-points, 15 steps) on 16 vCPUs, summing to 3.5 min.", "r²SCAN+rVV10 single point with band energies, 3 runs (24 atoms, spin-polarised): from 20 s (16 k-points, bands at 13 k-points) to 60 s (63 k-points, bands at 85 k-points) on 16 vCPUs, summing to 2.1 min.", "r²SCAN+rVV10+SOC single point with band energies, 2 runs (24 atoms, 16 k-points): 8.2 min (bands at 13 k-points) and 77 min (with a search for the band edges over many further k-points) on 16 vCPUs (Intel Xeon).", "Together these used 26 vCPU-hours."]}}